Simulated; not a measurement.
{"formula": "CoPtSbO6", "space_group": "P4_2nm", "property": "band gap", "method": {"name": "HSE06, without phonons or spin–orbit coupling, but for the values that name the coupling", "program": "dft", "known_error": "In our tests on 44 magnetic insulators of 3d metals, HSE06 missed the measured gap, mostly an edge of absorption, by 0.7 eV on average, and was usually too wide."}, "notes": ["Whether the gap is direct is judged in the zone of the magnetic cell, which is twice as large as the crystal's primitive cell and folds its bands.", "That is with the moments along c, and is only an estimate, since a magnet's band edges may be other states in the two methods.", "The remaining notes are on the crystal's structure and ground state.", "r²SCAN+U can choose the wrong magnetic order, or give one to a crystal that really has none."], "values": {"band_gap_eV": 2.22, "gap_type": "indirect, but nearly direct", "least_direct_gap_eV": 2.23, "band_gap_with_spin_orbit_eV": 2.19, "sizes_of_the_largest_moments_within_atomic_spheres_μB": {"Co": 3.12, "O": 0.1}}, "structure": {"cell": {"a": 4.573, "c": 9.337}, "sites": [["Co", "2a", 0, 0, 0], ["Pt", "2a", 0, 0, 0.335], ["Sb", "2a", 0, 0, 0.6698], ["O", "4c", 0.1917, 0.1917, 0.1668], ["O", "4c", 0.1927, 0.1927, 0.8354], ["O", "4c", 0.1945, 0.1945, 0.503]], "relaxed_in": "r²SCAN+U (U = 2.3 eV on Co)", "starting_structure": "a guess, made by putting other elements into another crystal's structure, and relaxing or resizing it with learned potentials"}, "ground_state": {"method": "r²SCAN+U", "program": "dft", "energy_above_hull_meV_per_atom": 12, "band_gap_eV": 0.83, "band_gap_with_spin_orbit_eV": 0.8, "magnetic_order": "antiferromagnetic", "kind_of_order_is_decided_in_this_method": false}, "notes_on_the_results": {"notes": ["The gap with spin–orbit coupling is HSE06's, less the 0.03 eV that the coupling takes from the gap in r²SCAN+U on this structure."]}, "run_times": {"this_property": ["HSE06 single point with band energies (36 atoms, 20 k-points, bands at 8 k-points, spin-polarised): 4.6 min on 16 vCPUs (AMD EPYC)."]}}